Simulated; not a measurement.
{"formula": "TlPbCeBr6", "space_group": "P-31c", "property": "relaxed structure and formation energy", "method": {"name": "r²SCAN+U (U = 1 eV on Ce)", "program": "dft", "known_error": "On oxides and halides of Ce and uranium in our tests, it missed measured formation enthalpies by 0.04 eV per atom on average."}, "notes": ["A learned potential took the relaxation's first steps, and DFT finished it. No distortion of lower symmetry was looked for, except any that an order of spins or orbitals brings, so the crystal may be unstable against one.", "The values with spin–orbit coupling rest on a further run, with no atom moved and the spins started along c. All the others leave it out. Without spin–orbit coupling, the formation energy of a compound of Pb or Bi is probably too low.", "The hull is built from a list of measured and predicted phases of these elements, in the same method. Most of those were relaxed by a learned potential and then loosely by DFT, which in a few left the potential's cell as it was.", "The energies of the metals with a U, and of O₂, F₂ and Cl₂, each have a shift that is fitted to measured formation enthalpies.", "The formation energy is relative to hcp Tl, fcc Pb, Ce's fitted energy and solid Br₂.", "Our list of phases has no other structure of this formula, so none was compared.", "The electrons with a U may settle in several states, and this is the lowest that a search found in this cell. The moment on Ce is the spin alone, without the orbital moment, which opposes the spin and is usually larger.", "The formation energy isn't corrected for spin–orbit coupling.", "In our tests on UO₂, CeO₂ and CeF₃, the gap in r²SCAN+U was about 1 to 3 eV too narrow (against the measured gaps in Chen and Kaltsoyannis, J. Phys. Chem. C 126, 11426, 2022; Lukens et al., Chemical Science, 2023; and Itoh et al., Journal of Luminescence, 2009).", "r²SCAN+U can choose the wrong magnetic order, or give one to a crystal that really has none."], "caution": "Some of these results are doubtful; see the notes after them.", "values": {"formation_energy_eV_per_atom": -1.562, "energy_above_hull_meV_per_atom": 28, "band_gap_eV": 2.14, "gap_is_direct": true, "least_direct_gap_eV": 2.14, "density_g_per_cm3": 4.75, "volume_Å3_per_atom": 40.02, "magnetic_order": "ferromagnetic", "kind_of_order_is_decided_in_this_method": false, "net_moment_μB_per_formula_unit": 1.0, "band_gap_with_spin_orbit_eV": 2.05, "dimensions_of_bonding": 3, "is_polar": false, "nearest_neighbours_Å": {"Ce–Br": 2.93, "Pb–Br": 3.03, "Tl–Br": 3.34}, "neighbours": {"Tl": "6 Br at 3.34 Å [TlBr₆ octahedron, angles 87 to 93°]", "Pb": "6 Br at 3.03 Å [PbBr₆ octahedron, angles 81 to 94°]", "Ce": "6 Br at 2.93 Å [CeBr₆ octahedron, angles 85 to 94°]", "Br": "1 Ce at 2.93 Å, 1 Pb at 3.03 Å and 1 Tl at 3.34 Å"}, "lowest_mixture_of_other_formulas": [{"formula": "Tl2CeBr5", "space_group": "Pnma", "share_of_atoms": 0.444, "formation_energy_eV_per_atom": -1.652, "structure_is_from": "Alexandria"}, {"formula": "PbBr2", "space_group": "C2/c", "share_of_atoms": 0.333, "formation_energy_eV_per_atom": -1.07, "structure_is_from": "our own calculations"}, {"formula": "CeBr3", "space_group": "P6_3/m", "share_of_atoms": 0.222, "formation_energy_eV_per_atom": -2.246, "structure_is_from": "the Materials Project"}], "energy_above_that_mixture_meV_per_atom": 28}, "structure": {"cell": {"a": 7.73, "c": 13.923}, "sites": [["Tl", "2b", 0, 0, 0], ["Pb", "2c", "1/3", "2/3", 0.25], ["Ce", "2d", "2/3", "1/3", 0.25], ["Br", "12i", 0.0105, 0.3682, 0.63]], "relaxed_in": "r²SCAN+U (U = 1 eV on Ce)", "before_relaxation": {"source": "a calculated one from the Alexandria database", "space_group": "P-31c", "cell": {"a": 7.781, "c": 14.196}, "sites": [["Tl", "2b", 0, 0, 0], ["Pb", "2c", "1/3", "2/3", 0.25], ["Ce", "2d", "2/3", "1/3", 0.25], ["Br", "12i", 0.0123, 0.3695, 0.6323]]}}, "notes_on_the_results": {"notes": ["Through its 6 Br, Tl shares corners with 6 Pb and 6 Ce. Through its 6 Br, Pb shares edges with 3 Ce, and corners with 6 Tl. Through its 6 Br, Ce shares edges with 3 Pb, and corners with 6 Tl.", "The PbBr₂ in the mixture lies 8 meV per atom below a measured form, which is in space group Pnma (COD 9009196).", "The magnetic order is undecided, since the lowest states are too close to rank with confidence. The spins lie 7.7 Å or more apart and hardly couple, so they would be paramagnetic at all but the lowest temperatures.", "Occupations of the f shells' natural orbitals, out of 1 for each spin, with U = 1 eV on Ce: Ce, majority 1.00, 0.04, 0.03 × 2, 0.01 × 3 and minority 0.02 × 3, 0.01 × 3, 0.00.", "The band gap is direct, at M. Both edges of the gap belong to the majority spin. The valence bands are as high at Γ, to within 0.01 eV."]}, "run_times": {"relaxation_and_ground_state": ["The learned potential PET-MAD, first guess at the structure, which DFT may not use (18 atoms): 15 s on 4 vCPUs (AMD EPYC).", "r²SCAN+U single point, 9 runs (18 atoms): from 52 s (18 k-points, spin-polarised, light settings) to 1.8 min (18 k-points, spin-polarised) on 4 vCPUs (Intel Xeon), summing to 11 min.", "r²SCAN+U single point, 4 runs (36 atoms, spin-polarised, light settings): from 32 s (9 k-points) to 90 s (16 k-points) on 16 vCPUs (Intel Xeon), summing to 3.4 min.", "r²SCAN+U search for the lowest filling of the orbitals, 2 runs (18 atoms, 2×2×2 k-mesh, spin-polarised, light settings): 51 to 58 s each on 4 vCPUs (Intel Xeon).", "r²SCAN+U relaxation, 3 runs (18 atoms, spin-polarised): from 58 s (18 k-points, 7 steps) to 1.9 min (75 k-points, 2 steps) on 16 vCPUs, summing to 4.0 min.", "r²SCAN+U single point with band energies, 3 runs (18 atoms, spin-polarised): from 29 s (12 k-points, bands at 10 k-points) to 1.7 min (75 k-points, bands at 21 k-points) on 16 vCPUs (Intel Xeon), summing to 3.6 min.", "r²SCAN+U+SOC single point with band energies (18 atoms, 12 k-points, bands at 10 k-points): 3.5 min on 16 vCPUs (Intel Xeon).", "Together these used 4.8 vCPU-hours."]}}